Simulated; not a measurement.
{"formula": "Ba2OF2", "space_group": "Ibam", "property": "electric field gradients and quadrupole couplings", "method": {"name": "r²SCAN", "program": "dft", "known_error": "In our tests on 74 crystals, 83 quadrupole couplings of various elements lay typically 10% from the measured ones, and within 25% four times in five, though small ones can be far off."}, "notes": ["The gradients are for atoms at rest. Vzz is the tensor's principal value of largest size. A coupling is the size of eQVzz/h, for the isotope's tabulated quadrupole moment Q (Stone, IAEA, INDC(NDS)-0833, 2021).", "The remaining notes are on the crystal's structure and ground state.", "The gap in r²SCAN is typically 20 to 30% too narrow, by our tests."], "caution": "Some of these results are doubtful; see the notes after them.", "values": {"sites": {"Ba": {"Vzz_1e21_V_per_m2": 13.4, "asymmetry": 0.93, "isotope": "137Ba", "quadrupole_coupling_size_MHz": 76.3, "highest_NQR_line_MHz": 43.3}, "O": {"Vzz_1e21_V_per_m2": -1.91, "asymmetry": 0.88, "Vzz_axis": "along c", "isotope": "17O", "quadrupole_coupling_size_MHz": 1.18, "highest_NQR_line_MHz": 0.318}, "F": {"Vzz_1e21_V_per_m2": 1.25, "asymmetry": 0.48}}}, "structure": {"cell": {"a": 6.953, "b": 9.904, "c": 6.427}, "sites": [["Ba", "8j", 0.2278, 0.1088, 0], ["O", "4a", 0, 0, 0.25], ["F", "8j", 0.1135, 0.362, 0]], "relaxed_in": "r²SCAN", "starting_structure": "a calculated one from the Open Quantum Materials Database"}, "ground_state": {"method": "r²SCAN", "program": "dft", "energy_above_hull_meV_per_atom": 96, "magnetic_order": "none"}, "notes_on_the_results": {"notes": ["By Löwdin's projections, O's p orbital along the axis of Vzz holds 1.67 electrons, and the two across it 1.65 each on average. These counts move charge from anions to cations, so they compare only between sites with like neighbours, and to about 0.03 electron. In our tests an imbalance of under 0.2 electron followed the gradient poorly.", "Where the asymmetry is near 1, Vzz's sign and axis say little.", "The remaining notes are on the crystal's structure and ground state.", "Another structure of this formula, one from Alexandria in space group Ibam too but with its atoms arranged differently, lies 21 meV per atom below the crystal."]}, "run_times": {"this_property": ["r²SCAN single point with electric field gradients (10 atoms, 192 k-points): 12 s on 4 vCPUs (Intel Xeon).", "r²SCAN single point (10 atoms, 192 k-points): 15 s on 4 vCPUs (Intel Xeon).", "Together these used 1.8 vCPU-minutes."]}}